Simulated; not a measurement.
{"formula": "BaCuP2", "space_group": "P2/m", "property": "relaxed structure and formation energy", "method": {"name": "r²SCAN", "program": "dft", "known_error": "On compounds other than oxides and halides in our tests, it missed measured formation enthalpies by 0.06 eV per atom and volumes by 1.6% on average. Its competing phases and elements may have used any of our builds. Put on one zero, their energies agreed within 0.13 meV per atom in nine of ten, but about one magnetic run in fifty ended in another state."}, "notes": ["A learned potential took the relaxation's first steps, and DFT finished it. No distortion of lower symmetry was looked for, except any that an order of spins or orbitals brings, so the crystal may be unstable against one.", "The hull is built from a list of measured and predicted phases of these elements, in the same method. Most of those were relaxed by a learned potential and then loosely by DFT, which in a few left the potential's cell as it was.", "In our tests the cohesive energies of 22 transition metals missed by 0.4 eV per atom on average, and a compound carries its elements' errors in proportion.", "The states at the Fermi level are averaged over about 0.1 eV.", "A label such as Ba1 counts that element's sites, in the structure's order.", "The formation energy is relative to bcc Ba, fcc Cu and black P (measured enthalpies usually start from red P or else from white P, which lies higher).", "Our list of phases has no other structure of this formula, so none was compared."], "values": {"formation_energy_eV_per_atom": -0.695, "energy_above_hull_meV_per_atom": 103, "cohesive_energy_eV_per_atom": 3.87, "band_gap_eV": 0.0, "states_at_fermi_level_per_eV_per_atom": 0.25, "unenhanced_sommerfeld_coefficient_mJ_per_K2_per_mol_of_atoms": 0.58, "density_g_per_cm3": 4.64, "volume_Å3_per_atom": 23.5, "magnetic_order": "none", "dimensions_of_bonding": 3, "is_polar": false, "nearest_neighbours_Å": {"P–P": 2.1, "Cu–P": 2.22, "Ba–Cu": 3.07, "Ba–P": 3.33}, "neighbours": {"Ba1": "4 Cu (2 at 3.07 and 2 at 3.38 Å) and 10 P (4 at 3.35, 4 at 3.48 and 2 at 3.60 Å)", "Ba2": "10 P (4 at 3.33, 4 at 3.47 and 2 at 3.54 Å) and 4 Cu at 3.40 Å", "Cu": "3 P (1 at 2.22 and 2 at 2.28 Å) and 4 Ba (1 at 3.07, 1 at 3.38 and 2 at 3.40 Å)", "P1": "1 P at 2.10 Å, 1 Cu at 2.22 Å (P–P–Cu 127°) and 5 Ba (2 at 3.33, 2 at 3.47 and 1 at 3.60 Å)", "P2": "1 P at 2.21 Å, 2 Cu at 2.28 Å and 5 Ba (2 at 3.35, 2 at 3.48 and 1 at 3.54 Å)"}, "lowest_mixture_of_other_formulas": [{"formula": "Ba2Cu3P4", "space_group": "Ibam", "share_of_atoms": 0.75, "formation_energy_eV_per_atom": -0.73, "structure_is_from": "the Materials Project"}, {"formula": "BaP2", "space_group": "P2_1/c", "share_of_atoms": 0.25, "formation_energy_eV_per_atom": -1.002, "structure_is_from": "the Materials Project"}], "energy_above_that_mixture_meV_per_atom": 103}, "structure": {"cell": {"a": 4.989, "b": 4.113, "c": 9.28, "beta": 99.18}, "sites": [["Ba", "1a", 0, 0, 0], ["Ba", "1h", 0.5, 0.5, 0.5], ["Cu", "2m", 0.393, 0, 0.7771], ["P", "2m", 0.0147, 0, 0.614], ["P", "2n", 0.483, 0.5, 0.8796]], "relaxed_in": "r²SCAN", "before_relaxation": {"source": "a calculated one from the Alexandria database", "space_group": "P2/m", "cell": {"a": 4.999, "b": 4.147, "c": 9.374, "beta": 99.29}, "sites": [["Ba", "1a", 0, 0, 0], ["Ba", "1h", 0.5, 0.5, 0.5], ["Cu", "2m", 0.3979, 0, 0.7764], ["P", "2m", 0.015, 0, 0.6137], ["P", "2n", 0.4823, 0.5, 0.88]]}}, "notes_on_the_results": {"notes": ["Through its 10 P, Ba1 shares faces with 4 Ba and 2 Cu, edges with 12 Ba and 2 Cu, and corners with 8 Cu. Through its 10 P, Ba2 shares faces with 4 Ba, edges with 12 Ba and 4 Cu, and corners with 4 Cu. Through its 3 P, Cu shares a face with 1 Ba, edges with 3 Ba, and corners with 6 Ba and 2 Cu (Cu–P–Cu 129°).", "No moments survive from a start with parallel spins.", "Its electrons could fill whole bands, but these overlap the next by at least 1.21 eV."]}, "run_times": {"relaxation_and_ground_state": ["The learned potential PET-MAD, first guess at the structure, which DFT may not use (8 atoms): 9 s on 4 vCPUs (AMD EPYC).", "r²SCAN single point, 3 runs (8 atoms): from 9 s (180 k-points, light settings) to 29 s (180 k-points, spin-polarised, light settings) on 4 vCPUs (Intel Xeon), summing to 61 s.", "r²SCAN single point (8 atoms, 500 k-points): 9 s on 16 vCPUs (Intel Xeon).", "r²SCAN relaxation (8 atoms, 210 k-points, 6 steps): 8 s on 16 vCPUs (AMD EPYC).", "r²SCAN single point with band energies (8 atoms, 240 k-points, bands at 333 k-points): 10 s on 16 vCPUs (Intel Xeon).", "Together these used 12 vCPU-minutes."]}}